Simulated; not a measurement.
{"formula": "Sr4PtZr3O12", "space_group": "P-1", "property": "relaxed structure and formation energy", "method": {"name": "r²SCAN", "program": "dft", "known_error": "On oxides and halides in our tests, it missed measured formation enthalpies by 0.07 eV per atom and volumes by 1% on average. Its competing phases and elements may have used any of our builds. Put on one zero, their energies agreed within 0.13 meV per atom in nine of ten, but about one magnetic run in fifty ended in another state."}, "notes": ["A learned potential took the relaxation's first steps, and DFT finished it. No distortion of lower symmetry was looked for, except any that an order of spins or orbitals brings, so the crystal may be unstable against one.", "The values with spin–orbit coupling rest on a further run, with no atom moved. All the others leave it out.", "The hull is built from a list of measured and predicted phases of these elements, in the same method. Most of those were relaxed by a learned potential and then loosely by DFT, which in a few left the potential's cell as it was.", "In our tests the cohesive energies of 22 transition metals missed by 0.4 eV per atom on average, and a compound carries its elements' errors in proportion.", "A label such as Sr1 counts that element's sites, in the structure's order.", "The formation energy is relative to fcc Sr (ferromagnetic in r²SCAN, unlike the real metal; the moments lower that metal by about 8 meV per Sr atom), fcc Pt, ω-Zr (lower in r²SCAN than its usual form) and O₂ molecules.", "Our list of phases has no other structure of this formula, so none was compared.", "In our tests on compounds of Rh, Ir, Pd, Pt or Au with oxygen or a halogen, the gap in r²SCAN was typically 30 to 50% narrower than HSE06's, which may itself be too wide."], "structure": {"cell": {"a": 5.745, "b": 5.752, "c": 8.155, "alpha": 90.06, "beta": 90.01, "gamma": 90.06}, "sites": [["Sr", "2i", 0.0016, 0.4746, 0.2431], ["Sr", "2i", 0.4957, 0.9778, 0.2435], ["Pt", "1a", 0, 0, 0], ["Zr", "1b", 0, 0, 0.5], ["Zr", "1e", 0.5, 0.5, 0], ["Zr", "1h", 0.5, 0.5, 0.5], ["O", "2i", 0.0609, 0.9885, 0.7547], ["O", "2i", 0.2017, 0.7021, 0.469], ["O", "2i", 0.2253, 0.7334, 0.0307], ["O", "2i", 0.2666, 0.2256, 0.0332], ["O", "2i", 0.2982, 0.2014, 0.4678], ["O", "2i", 0.437, 0.4852, 0.7509]], "relaxed_in": "r²SCAN", "before_relaxation": {"source": "a guess, made by putting other elements into another crystal's structure, and relaxing or resizing it with learned potentials", "space_group": "P-1", "cell": {"a": 5.741, "b": 5.758, "c": 8.154, "alpha": 90.05, "beta": 90.04, "gamma": 90.07}, "sites": [["Sr", "2i", 0.0017, 0.475, 0.2432], ["Sr", "2i", 0.4956, 0.9777, 0.2433], ["Pt", "1a", 0, 0, 0], ["Zr", "1b", 0, 0, 0.5], ["Zr", "1e", 0.5, 0.5, 0], ["Zr", "1h", 0.5, 0.5, 0.5], ["O", "2i", 0.0613, 0.9883, 0.7539], ["O", "2i", 0.2021, 0.7024, 0.4686], ["O", "2i", 0.2246, 0.7323, 0.0305], ["O", "2i", 0.2678, 0.2249, 0.0338], ["O", "2i", 0.2978, 0.2024, 0.467], ["O", "2i", 0.4364, 0.4839, 0.751]]}}, "values": {"formation_energy_eV_per_atom": -3.134, "energy_above_hull_meV_per_atom": 0, "cohesive_energy_eV_per_atom": 6.34, "band_gap_eV": 2.12, "gap_is_direct": false, "least_direct_gap_eV": 2.25, "density_g_per_cm3": 6.23, "volume_Å3_per_atom": 13.47, "magnetic_order": "none", "formation_energy_with_spin_orbit_eV_per_atom": -3.14, "band_gap_with_spin_orbit_eV": 2.05, "least_direct_gap_with_spin_orbit_eV": 2.23, "dimensions_of_bonding": 3, "is_polar": false, "nearest_neighbours_Å": {"Pt–O": 2.02, "Zr–O": 2.06, "Sr–O": 2.51}, "neighbours": {"Sr1": "9 O at 2.53 to 3.11 Å [2 more O at 3.23 Å]", "Sr2": "11 O at 2.51 to 3.21 Å [1 more O at 3.45 Å]", "Pt": "6 O (4 at 2.02 and 2 at 2.03 Å) [PtO₆ octahedron]", "Zr1, Zr2 and Zr3": "6 O at 2.06 to 2.11 Å [ZrO₆ octahedron]", "O1": "1 Pt at 2.03 Å, 1 Zr at 2.11 Å (Pt–O–Zr 160°) and 3 Sr (1 at 2.55, 1 at 2.69 and 1 at 3.11 Å)", "O2": "2 Zr at 2.08 and 2.09 Å (154° apart) and 3 Sr (1 at 2.53, 1 at 2.81 and 1 at 2.96 Å)", "O3": "1 Pt at 2.02 Å, 1 Zr at 2.09 Å (Pt–O–Zr 163°) and 4 Sr (3 at 2.62 to 2.85 and 1 at 3.21 Å)", "O4": "1 Pt at 2.02 Å, 1 Zr at 2.09 Å (Pt–O–Zr 162°) and 3 Sr (1 at 2.59, 1 at 2.70 and 1 at 2.89 Å)", "O5": "2 Zr at 2.08 and 2.09 Å (154° apart) and 3 Sr (1 at 2.51, 1 at 2.83 and 1 at 2.96 Å)", "O6": "2 Zr at 2.06 and 2.08 Å (159° apart) and 3 Sr (1 at 2.53, 1 at 2.69 and 1 at 3.11 Å)"}, "shortest_distances_of_other_pairs_Å": {"Sr–Pt": 3.37, "Sr–Zr": 3.39, "Sr–Sr": 3.98}, "lowest_mixture_of_other_formulas": [{"formula": "SrZrO3", "space_group": "Pnma", "share_of_atoms": 0.5, "formation_energy_eV_per_atom": -3.592, "structure_is_from": "the Materials Project"}, {"formula": "Sr2PtZrO6", "space_group": "Fm-3m", "share_of_atoms": 0.5, "formation_energy_eV_per_atom": -2.667, "structure_is_from": "Alexandria"}], "energy_above_that_mixture_meV_per_atom": -5}, "notes_on_the_results": {"notes": ["Through its 9 O, Sr1 shares faces with 3 Sr, 1 Pt and 1 Zr, edges with 3 Sr, 1 Pt and 5 Zr, and corners with 7 Sr. Through its 11 O, Sr2 shares faces with 4 Sr, 2 Pt and 4 Zr, edges with 2 Sr and 2 Zr, and corners with 9 Sr. Through its 6 O, Pt shares faces with 6 Sr, edges with 2 Sr, and corners with 6 Zr. Through its 6 O, Zr1 shares faces with 4 Sr, edges with 4 Sr, and corners with 2 Pt and 4 Zr (Zr–O–Zr 154°). Through its 6 O, Zr2 shares faces with 4 Sr, edges with 4 Sr, and corners with 4 Pt and 2 Zr (Zr–O–Zr 159°). Through its 6 O, Zr3 shares faces with 2 Sr, edges with 6 Sr, and corners with 6 Zr (Zr–O–Zr 154 to 159°).", "The relaxed crystal is itself among the listed phases, one built by analogy with a form of Sr₄Zr₃TiO₁₂.", "No moments survive from a start with parallel spins.", "The band gap is indirect, from the zone-boundary point k = (0.5, −0.5, 0.5) to Γ. The least direct gap lies at the zone-boundary point k = (0.5, −0.5, 0). Here k is in the reciprocal axes of the conventional cell."]}, "run_times": {"relaxation_and_ground_state": ["The learned potential PET-MAD, first guess at the structure, which DFT may not use (20 atoms): 18 s on 4 vCPUs (AMD EPYC).", "r²SCAN single point, 2 runs (20 atoms): 9 s (36 k-points, spin-polarised) and 18 s (150 k-points) on 16 vCPUs (AMD EPYC).", "r²SCAN single point (20 atoms, 24 k-points): 13 s on 4 vCPUs (AMD EPYC).", "r²SCAN relaxation (20 atoms, 36 k-points, 4 steps): 10 s on 16 vCPUs (AMD EPYC).", "r²SCAN single point with band energies, 2 runs (20 atoms, 36 k-points): 9 s (bands at 36 k-points) and 17 s (bands at 130 k-points) on 16 vCPUs (AMD EPYC).", "r²SCAN+SOC single point with band energies (20 atoms, 24 k-points, bands at 13 k-points): 17 s on 16 vCPUs (AMD EPYC).", "Together these used 23 vCPU-minutes."]}}